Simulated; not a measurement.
{"formula": "BaHf(PO4)2", "space_group": "C2/m", "property": "point defect", "of": {"defect": "K on Ba's site"}, "method": {"name": "HSE06 supercell at one k-point, with the atoms held where r²SCAN left them after a search in PBEsol, and corrected for its size", "program": "VASP 6.6.1, with our DFT code for the band gap and the permittivities, and pydefect 0.10.1 for the correction", "known_error": "Only two deep acceptors' levels were checked, which were 0.06 and 0.13 eV deeper than measured; it binds localised holes less deeply than our study in r²SCAN, by up to 2 eV in the widest gaps."}, "notes": ["Charges from +1 to −1 were calculated, in a supercell of 48 atoms whose images lie 9.5 Å apart. There, at one mean-value k-point, away from Γ, VASP relaxed nine defect structures with PBEsol, and then, with r²SCAN, the best at each charge that the defect held. A relaxation stops, often at its first step in the second functional, once it is predicted to gain under 4 meV more in the first or 8 meV in the second, and that gain is counted. One that runs out of steps may have up to 50 meV left. The size correction (after Kumagai and Oba) uses a static permittivity of 8.1 to 17.8 by axis.", "Only the nearest neighbours are listed, so longer bonds may be left out.", "The remaining notes are on the crystal's structure and ground state.", "The gap in r²SCAN is typically 20 to 30% too narrow, by our tests."], "caution": "Some of these results are doubtful; see the notes after them.", "structure": {"cell": {"a": 8.546, "b": 5.313, "c": 7.892, "beta": 93.46}, "sites": [["Ba", "2a", 0, 0, 0], ["Hf", "2c", 0, 0, 0.5], ["P", "4i", 0.3636, 0, 0.719], ["O", "4i", 0.2282, 0, 0.5828], ["O", "4i", 0.313, 0, 0.8991], ["O", "8j", 0.0349, 0.2637, 0.3111]], "relaxed_in": "r²SCAN", "starting_structure": "a calculated one from the Materials Project"}, "values": {"host_band_gap_eV": 6.82, "stable_charges": [0, -1], "further_charges_may_be_stable": true, "transition_levels": [{"charges": "0/-1", "above_valence_band_eV": 0.65, "below_conduction_band_eV": 6.17}]}, "ground_state": {"method": "r²SCAN", "program": "our DFT code", "energy_above_hull_meV_per_atom": 0, "magnetic_order": "none"}, "notes_on_the_results": {"notes": ["VASP then ran HSE06 on two of the defect's structures and on the perfect cell, with the atoms held. Those are the states that were stable in r²SCAN or might become so, and the hybrid hasn't tested any other charge. The valence-band top is the perfect cell's highest level, moved by r²SCAN's step from its k-point to the true top, and the gap of 6.8 eV is HSE06's by our DFT code. These values leave out spin–orbit coupling, which narrows the ground state's gap by 0.02 eV.", "As the Fermi level rises through the gap, the defect's charge goes from 0 to −1. (0/−1) lies 0.65 eV above the valence-band top and 6.17 eV below the conduction-band bottom. No positive state was found to be stable in the gap (but no starting structure put a second hole into the first one's distortion).", "Counting from the valence-band top, the study from r²SCAN's energies, in the same gap, has (0/−1) at 1.67 eV. That study's energy at a charge of 0 isn't plain r²SCAN's, whose self-interaction tends to spread a carrier. The trapped hole's energy is taken from its orbital, as calculated in the same structure without that carrier.", "At a charge of −1, it has 10 O at 2.82 to 3.43 Å, where Ba had 10 O at 2.83 to 3.18 Å. At a charge of 0, with one unpaired electron and 72% of the atoms' spin on one O, it has 8 O at 2.75 to 3.32 Å, where Ba had 10 O at 2.83 to 3.18 Å (of which 2 O are now 3.50 to 3.58 Å away).", "With self-interaction taken out, the study in r²SCAN traps a hole 1.67 eV from the valence-band top, at a charge of 0. Methods can differ by half an eV or more on such a carrier, even on one structure.", "HSE06 often makes so wide a gap too narrow, by a few tenths of an eV or, in the widest, by over 2 eV, so levels may lie further from one edge or both than is given, and one just inside the true gap may be missed."]}, "run_times": {"this_property": ["Our DFT code, r²SCAN single point (12 atoms, 48 k-points): 9 s on 4 vCPUs (AMD EPYC).", "Our DFT code, HSE06 single point with band energies (12 atoms, 30 k-points, bands at 3 k-points): 56 s on 16 vCPUs (AMD EPYC).", "Our DFT code, r²SCAN single point with band energies (12 atoms, 108 k-points, bands at 4 k-points): 10 s on 4 vCPUs (AMD EPYC).", "Our DFT code, r²SCAN DFPT Γ-point phonons, permittivity and Born charges with their ground state (12 atoms, 48 k-points, further k-points of its own for the field's response): 26 s on 16 vCPUs (AMD EPYC).", "pydefect, finite-size charge corrections, 18 runs: 2 to 3 s each on 4 vCPUs (AMD EPYC), summing to 40 s.", "Its runs, timed or not, include those on the perfect crystal, and the semilocal search for the defect's structures."]}}